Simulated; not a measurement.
{"formula": "LaYSbTe", "space_group": "R3m", "property": "plasma frequency and Fermi velocity", "method": {"name": "r²SCAN+rVV10", "program": "The DFT code and BoltzTraP2 26.3.1", "known_error": "In our tests on 28 metals, its plasma frequencies missed the measured ones by 13% in the median and were mostly too high, most of all in the magnets Fe and FeSn, at 1.7 and 2.6 times the measured."}, "notes": ["BoltzTraP2 interpolated the bands from 512 irreducible k-points. The sums over the Fermi surface are at 300 K, without spin–orbit coupling. The plasma frequency is Drude's, unscreened. All electrons are taken to have one mean free path λ, which isn't calculated. Correlations that make electrons heavier are left out."], "structure": {"cell": {"a": 4.472, "c": 21.979}, "sites": [["La", "3a", 0, 0, 0], ["Y", "3a", 0, 0, 0.4935], ["Sb", "3a", 0, 0, 0.7517], ["Te", "3a", 0, 0, 0.2417]], "relaxed_in": "r²SCAN+rVV10", "starting_structure": "a calculated one from the Alexandria database"}, "values": {"plasma_frequency_eV": 4.07, "rms_fermi_velocity_1e5_m_per_s": 6.96, "resistivity_times_mean_free_path_1e-16_ohm_m2": 21.3, "lowest_plasma_frequency_eV": 4.01, "highest_plasma_frequency_eV": 4.19, "resistivity_times_mean_free_path_along_best_axis_1e-16_ohm_m2": 20.0, "resistivity_times_mean_free_path_along_worst_axis_1e-16_ohm_m2": 22.1}, "ground_state": {"method": "r²SCAN+rVV10", "program": "dft", "energy_above_hull_meV_per_atom": 13, "magnetic_order": "none"}, "notes_on_the_results": {"notes": ["The plasma frequency is 4.01 eV in the ab plane and 4.19 along c, with a root mean square of 4.07. On their own k-mesh, these sums have 0.42 states per eV and atom at the Fermi level.", "The resistivity times λ is 22.1 × 10⁻¹⁶ Ω m² in the ab plane and 20.0 along c, with a harmonic mean of 21.3."]}, "run_times": {"this_property": ["r²SCAN+rVV10 single point with band energies, 2 runs (4 atoms, 392 k-points): 16 s (bands at 88 k-points) and 17 s (bands at 169 k-points) on 4 vCPUs (AMD EPYC).", "r²SCAN+rVV10 single point with band energies, 3 runs (4 atoms, 392 k-points): from 9 s (bands at 320 k-points) to 11 s (bands at 512 k-points) on 16 vCPUs (AMD EPYC), summing to 31 s.", "BoltzTraP2, band interpolation and Boltzmann transport, 3 runs (4 atoms, 3 bands): from 5 s (88 irreducible k-points) to 5 s (512 irreducible k-points) on 4 vCPUs (AMD EPYC), summing to 15 s.", "Together these used 11 vCPU-minutes."]}}